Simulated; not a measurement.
{"formula": "SrMoF7", "space_group": "P2_1", "property": "a calculation that gave no result", "of": {"calculation": "magnetocrystalline anisotropy", "settings": {"functional": "r2SCAN", "self-consistent": false}}, "method": {"name": "magnetocrystalline anisotropy, for the crystal as relaxed in r²SCAN+U (U = 2.7 eV on Mo)", "program": "dft"}, "notes": ["The remaining notes are on the crystal's structure and ground state.", "The gap in r²SCAN+U may be too narrow, but a U on Mo or W can also open a gap in a crystal that is really a metal.", "r²SCAN+U can choose the wrong magnetic order, or give one to a crystal that really has none.", "A U can give moments to a compound with one d electron that really has none, as it does the metal SrVO₃, and VO₂, whose ions really pair.", "With a U, an order of the d orbitals can distort a crystal far more than it really does."], "caution": "The crystal's structure or ground state is in some doubt; see the notes after the results.", "structure": {"cell": {"a": 4.887, "b": 7.178, "c": 6.654, "beta": 95}, "sites": [["Sr", "2a", 0.0334, 0, 0.3129], ["Mo", "2a", 0.4624, 0.9955, 0.7795], ["F", "2a", 0.1708, 0.9812, 0.9515], ["F", "2a", 0.1949, 0.8224, 0.6368], ["F", "2a", 0.2004, 0.1807, 0.6486], ["F", "2a", 0.302, 0.2836, 0.198], ["F", "2a", 0.309, 0.7107, 0.2279], ["F", "2a", 0.364, 0.5101, 0.9441], ["F", "2a", 0.4324, 0.4987, 0.4982]], "relaxed_in": "r²SCAN+U (U = 2.7 eV on Mo)", "starting_structure": "a guess, made by putting other elements into another crystal's structure, and relaxing or resizing it with learned potentials"}, "ground_state": {"method": "r²SCAN+U", "program": "dft", "energy_above_hull_meV_per_atom": 0, "magnetic_order": "ferromagnetic", "kind_of_order_is_decided_in_this_method": false}, "notes_on_the_results": {"notes": ["The anisotropy is not settled, since second variation couldn't be solved, and self-consistent runs alone aren't made for an order of so low a symmetry. The finest k-mesh has 72 points, with a smearing of 0.05 eV.", "The remaining notes are on the crystal's structure and ground state.", "The crystal's relaxation began in space group P2_1/m with 18 atoms in the primitive cell, and didn't keep that symmetry.", "The magnetic order is undecided, since the lowest states are too close to rank with confidence."]}, "run_times": {"this_calculation": ["r²SCAN single point with force-theorem magnetic anisotropy, stopped by an error (18 atoms, 40 k-points, spin-polarised): 37 s on 16 vCPUs (AMD EPYC).", "r²SCAN single point (18 atoms, 40 k-points, spin-polarised): 77 s on 4 vCPUs (AMD EPYC).", "r²SCAN single point (18 atoms, 72 k-points, spin-polarised): 25 s on 16 vCPUs (AMD EPYC).", "pymatgen, Ewald sums of magnetic dipoles: 2 s on 4 vCPUs (AMD EPYC).", "Together these used 22 vCPU-minutes."]}}